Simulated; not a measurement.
{"formula": "Pr3TiSb5", "space_group": "P6_3/mcm", "property": "surface energy and work function", "of": {"face": "(1 0 -1 1)", "termination": "half a plane of PrSb, with Sb at 0.41 Å beneath it as cut"}, "method": {"name": "r²SCAN+rVV10 on a slab", "program": "our DFT code", "known_error": "In our r²SCAN tests, work functions were 0.2 eV too low on average and up to 0.7 (37 faces of 16 crystals), and five elements' mean surface energies within 21% of measurement; compounds' are untested."}, "notes": ["The surface stress is rough: in our test on one face of a metal, it went from 0.8 to 1.9 N/m with the mesh and the thickness.", "The cut leaves half of one plane on each side, and a face that ends in a whole plane can have very different values.", "The slab is bare and stoichiometric. A learned potential (PET-OMat) chose its cut and starting positions, from which r²SCAN+rVV10 relaxed it. A reconstruction may have been missed, and no other thickness was tried.", "The values leave out spin–orbit coupling.", "The remaining notes are on the crystal's structure and ground state.", "Pr is calculated as trivalent, with its 4f electrons held in the core, so their moment and levels are left out. Its PAW file is pslibrary's, regenerated with an added f projector that was set by agreement with VASP.", "The ground state's values with spin–orbit coupling are our DFT code's without it, plus the changes that VASP finds in r²SCAN, since our DFT code can't add it with our PAW files that hold 4f electrons in the core."], "structure": {"cell": {"a": 9.49, "c": 6.231}, "sites": [["Pr", "6g", 0.3817, 0, 0.25], ["Ti", "2b", 0, 0, 0], ["Sb", "4d", "1/3", "2/3", 0], ["Sb", "6g", 0.7488, 0, 0.25]], "relaxed_in": "r²SCAN+rVV10", "starting_structure": "a measured one from the Crystallography Open Database", "slab": {"atoms": 108, "thickness_A": 14.9, "surface_cell": {"a": 9.49, "b": 20.63, "gamma": 90.0}}}, "values": {"surface_energy_J_per_m2": 0.99, "work_function_eV": 4.08, "tensile_surface_stress_averaged_over_directions_N_per_m": 0.7, "outer_atoms_move_out_from_slab_middle_A": {"Sb": 0.03, "Pr": -0.31}}, "ground_state": {"method": "r²SCAN+rVV10", "program": "our DFT code", "energy_above_hull_meV_per_atom": 25, "magnetic_order_without_4f_moments": "none"}, "notes_on_the_results": {"notes": ["Relaxing forms new Sb–Sb bonds of 2.96 Å in place of severed ones.", "The cut breaks 18.4 Pr–Sb (3.19 to 3.48 Å), 3.1 Pr–Pr (3.84 Å), 3.1 Ti–Sb (2.85 Å), 2.0 Sb–Sb (3.12 Å) and 1.0 Ti–Ti (3.12 Å) bonds per nm², for the two new faces together.", "Another cut of this face gives 1.01 J/m², as the mean of its two sides.", "Another cut of this face gives 0.97 J/m²."]}, "run_times": {"this_property": ["The learned potential PET-OMat, first guess at the structure, which DFT may not use (18 atoms): 10 s on 4 vCPUs (AMD EPYC).", "The learned potential PET-OMat, screening and relaxations of candidate slabs, 4 runs: from 73 s (at most 112 atoms, 1 face) to 3.9 min (at most 112 atoms, 11 faces) on 16 vCPUs, summing to 8.7 min.", "Our DFT code, r²SCAN+rVV10 relaxation in a fixed cell, 6 runs (cell with vacuum): from 76 s (36 atoms, 24 k-points, 4 steps) to 17 min (108 atoms, 12 k-points, 7 steps) on 16 vCPUs, summing to 39 min.", "Our DFT code, r²SCAN+rVV10 single point, 12 runs: from 23 s (18 atoms, 396 k-points) to 7.0 min (108 atoms, 18 k-points, cell with vacuum) on 16 vCPUs, summing to 34 min.", "Together these used 22 vCPU-hours.", "These runs were for 6 cuts of its faces together."]}}